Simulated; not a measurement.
{"formula": "RbAuO", "space_group": "I4/mmm", "property": "orbital make-up of the electronic states", "method": {"name": "r²SCAN, with Löwdin's projections of the states", "program": "our DFT code", "known_error": "In our tests on 61 crystals, our DFT code and VASP agreed within 0.05 eV on a centre and 1 point on a share nine times in ten, but another choice of orbitals often changes a share by 10 to 60% of itself, and typically moves a centre by 0.1 eV, or by 0.3 for an early metal's d and 0.7 for a metal's p."}, "notes": ["Our DFT code projects the states on free atoms' orbitals, made orthogonal by Löwdin's method, and our own script averages over energy, so counts and shares are approximate.", "A shell's centre is the mean energy of the middle 80% of its filled states, over all its element's atoms, and its marks are the means around their 10% and 90% points. Its count includes its share of the bonds, so a formally empty shell has one too.", "What a shell has below the lowest energy that is counted, as in the 2s bands of N, O and F, is left out, so its count can be short.", "Energies are from the valence-band top, and states are counted down to −12 eV, or −17 for Rb 4p. A shell may have gaps between its marks, so its centre is a mean and needn't be a level. Weight in a distant band can pull a mark far out, and the centre too.", "The shares of the highest filled and the lowest empty state are means over any states that are degenerate with them. Those within 0.3 eV can differ, since a flatter band nearby can outweigh that state.", "These states are calculated without spin–orbit coupling, which would split Au 5d and Rb 4p.", "The remaining notes are on the crystal's structure and ground state.", "In our tests on compounds of Rh, Ir, Pd, Pt or Au with oxygen or a halogen, the gap in r²SCAN was typically 30 to 50% narrower than HSE06's, which may itself be too wide."], "caution": "Some of these results are doubtful; see the notes after them.", "values": {"filled_shells": {"Rb 4p": {"electrons_per_atom": 6.0, "centre_eV": -10.67, "lower_mark_eV": -10.9, "upper_mark_eV": -10.5}, "Au 5d": {"electrons_per_atom": 9.4, "centre_eV": -3.08, "lower_mark_eV": -5.1, "upper_mark_eV": -1.1}, "O 2p": {"electrons_per_atom": 5.1, "centre_eV": -3.05, "lower_mark_eV": -5.8, "upper_mark_eV": -0.7}}, "shares_within_0.3_eV_of_the_valence_band_top_percent": {"O 2p": 64, "Au 5d": 33, "the rest": 3}, "shares_within_0.3_eV_of_the_conduction_band_bottom_percent": {"Au 5d": 10, "O 2p": 8, "the rest": 83}, "shares_of_the_highest_filled_state_percent": {"O 2p": 66, "Au 5d": 32, "the rest": 1}, "shares_of_the_lowest_empty_state_percent": {"Au 5d": 13, "O 2p": 4, "the rest": 84}}, "structure": {"cell": {"a": 9.953, "c": 5.833}, "sites": [["Rb", "8i", 0.3063, 0, 0], ["Au", "8h", 0.3506, 0.3506, 0], ["O", "8j", 0.2116, 0.5, 0]], "relaxed_in": "r²SCAN", "starting_structure": "a calculated one from the Materials Project"}, "ground_state": {"method": "r²SCAN", "program": "our DFT code", "energy_above_hull_meV_per_atom": 0, "magnetic_order": "none"}, "notes_on_the_results": {"notes": ["The highest energy at which Rb 4p holds most of the states is −10.38 eV, and the next band begins 4.25 eV above that.", "The rest of the states lies in shells that aren't named, such as most elements' outer s, or in no orbital, as between the atoms. At the conduction-band bottom it is so large that the named shells are a poor description. Most metals' empty p shells aren't projected on, so their neighbours' counts and shares take in part of that weight."]}, "run_times": {"this_property": ["Our DFT code, r²SCAN single point with density of states (12 atoms, 5×5×5 k-mesh, 11×11×11 k-mesh for the density of states): 19 s on 16 vCPUs (AMD EPYC)."]}}